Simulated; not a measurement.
{"what": "The passage of one Cu atom through monolayer 1H-WS₂ with two neighbouring S vacancies in the upper face.", "series": ["Metals through monolayer 1H-WS₂ with two neighbouring S vacancies in the upper face (the metal changes)", "Cu through openings in monolayer 1H-WS₂ (the opening changes)"], "method": "Plane-wave PAW DFT in our DFT code, with a smooth cutoff about 450 eV, Gaussian smearing of 0.01 eV, a dipole correction and a search for lower electronic states at each minimum and top. Structures, and every value that names no other method, are from r²SCAN+rVV10 on Γ alone, at its own lattice constant. The values of HSE06+rVV10, rev-vdW-DF2, RPBE are single points at those structures, and not their own minima or saddles. HSE06's rVV10 has our DFT code's own fitted damping. RPBE has no dispersion. Each value under energies includes the change that r²SCAN+rVV10 gave on a Γ-centred 3×3 k-mesh. The periodic cell is neutral, with one guest, and the sheet free-standing, with no substrate, metal film or field. Energies are static, with no zero-point or thermal terms, and with collinear spin and no spin–orbit coupling.", "search": "The learned potential PET-MAD-S 1.6 proposed the structures: it dropped the atom on up to ten spots of each face (or of one, where they're alike) and put it at 16 random places in the sheet, all within 2.3 Å of the defect's middle, and relaxed 14 ways through, of which 2 had their minima relaxed in DFT. The minima and tops given here were then relaxed in r²SCAN+rVV10, with every atom free and the cell fixed, the tops by a climbing elastic band. The atom was also dropped into the widest channel in r²SCAN+rVV10 itself. The path is the lowest over all those hops, which may be joined through copies by symmetry. Hops that looked far lower than the highest weren't climbed. No path was tried on which the atom stays behind in place of one of the sheet's, so a lower route may exist.", "lab_check": "The barriers are unchecked, as we found no measured one for a metal's passage through a known opening. Against related measurements, mostly on supported sheets or bulk crystals, r²SCAN+rVV10 missed two of our marks. Taking a top under the free atom's energy plus 0.3 eV as passable, it gave 4 of 5 reported outcomes (3 of them inferred with DFT's help), but not the only one that was blocked, Au at bilayer silica. For K on graphene it gave a binding 46% (0.46 eV) stronger, and a height just over 7% lower, than those on graphite, against marks of 25% and 7%. It met our marks on 6 bond lengths in graphene's holes (1.2% off on average; 4 are EXAFS fits of N-doped carbon powders) and on adatoms' sites and magnetism (5 of 6 right, but not Co's site).", "known_errors": "The search can miss a lower path or minimum. A second one, with other random starts and twice the effort, moved 5 of 58 random cases' barriers by over 0.1 eV: one down by 0.4 eV (53%), and four up by 8 to 14%. Another learned potential led DFT to a barrier over 0.1 eV lower in 2 of 27 (by 4 to 5%), and to such a deeper minimum in 1 of 28 (by 7% of its binding). Cells about twice as large moved 10 barriers by 0.05 eV on average (1.5% of their mean, but 45% of the smallest), and their binding energies by up to 7%, though the cases that depend most on the k-mesh weren't among them. In 4 cases VASP, on the same structures, differed by up to 0.02 eV in the barrier (at most 8%) and up to 0.13 eV in the binding energy (29% of that one).", "definitions": "A minimum counts if the guest has pulled none of the sheet's atoms from its place and lies within 3.1 Å of the defect's axis, or else only where no other was found. A landing is the lowest such one that an atom dropped from that side relaxed into, which can lie within the sheet, or at which the proposed paths stopped at over 2.1 Å from the middle on that side, if the way from there has the same top. A barrier is the path's top over that landing, so it leaves out the energy to get away again afterwards. The binding energy is the free atom's and the empty sheet's, less that of the deepest minimum that counts, which needn't lie on the path. A height is over the sheet's middle plane, as that lies about the atom. The solid metal is fcc Cu.", "empty_sheet": {"cell": "W27S52", "unstrained_lattice_constant_A": 3.17, "faces_are_alike": false, "widest_straight_channel_radius_to_the_nuclei_A": 1.66, "cell_moment_muB": {"r²SCAN+rVV10": 0.0, "HSE06+rVV10": 0.0, "rev-vdW-DF2": 0.0, "RPBE": 0.0}, "highest_filled_and_lowest_empty_level_from_the_upper_vacuum_eV": {"r²SCAN+rVV10": [-5.89, -4.6], "HSE06+rVV10": [-6.15, -4.44]}, "about": "This is the lowest form that was found from starts near the plain cut. One whose atoms have hopped to other sites could be lower.", "largest_move_as_the_opening_relaxed_A": 0.27}, "free_atom_moment_muB": {"r²SCAN+rVV10": 1.0, "HSE06+rVV10": 1.0, "rev-vdW-DF2": 1.0, "RPBE": 1.0}, "energies": {"barrier_from_above_eV": {"r²SCAN+rVV10": 4.19, "HSE06+rVV10": 4.54, "rev-vdW-DF2": 4.27, "RPBE": 4.5}, "barrier_from_below_eV": {"r²SCAN+rVV10": 3.02, "HSE06+rVV10": 3.34, "rev-vdW-DF2": 3.04, "RPBE": 3.33}, "binding_energy_eV": {"r²SCAN+rVV10": 3.18, "HSE06+rVV10": 2.89, "rev-vdW-DF2": 2.79, "RPBE": 2.15}, "top_over_the_free_atom_eV": {"r²SCAN+rVV10": 1.01, "HSE06+rVV10": 1.65, "rev-vdW-DF2": 1.49, "RPBE": 2.35}, "deepest_minimum_over_the_solid_metal_eV": {"r²SCAN+rVV10": 0.96}, "top_over_the_solid_metal_eV": {"r²SCAN+rVV10": 5.15}, "deepest_minimum_over_an_adatom_on_the_perfect_sheet_eV": {"r²SCAN+rVV10": -1.73, "HSE06+rVV10": -1.93, "rev-vdW-DF2": -1.68, "RPBE": -1.61}, "top_over_an_adatom_on_the_perfect_sheet_eV": {"r²SCAN+rVV10": 2.46, "HSE06+rVV10": 2.61, "rev-vdW-DF2": 2.6, "RPBE": 2.89}}, "agreement": {"barrier_from_above": "The 4 functionals span 0.35 eV (8% of r²SCAN+rVV10's value), and agree on the sign.", "binding_energy": "The 4 functionals span 1.03 eV (32% of r²SCAN+rVV10's value), and agree on the sign.", "top_over_the_free_atom": "The 4 functionals span 1.34 eV (133% of r²SCAN+rVV10's value), and agree on the sign."}, "rates": {"about": "log₁₀ of the passages a second of an atom at the upper landing, by Arrhenius's law with an assumed, and not calculated, attempt frequency of 10¹³ per second. It leaves out getting away on the far side, and the atom's leaving by easier ways.", "at_100_C": {"r²SCAN+rVV10": -43.6, "HSE06+rVV10": -48.3, "rev-vdW-DF2": -44.7, "RPBE": -47.8, "spread_in_decades": 4.7}, "at_400_C": {"r²SCAN+rVV10": -18.4, "HSE06+rVV10": -21.0, "rev-vdW-DF2": -19.0, "RPBE": -20.7, "spread_in_decades": 2.6}}, "landing_from_above": {"height_A": 1.81, "nearest_neighbours_A": {"W": [2.55, 2.58, 2.63]}, "guest_hirshfeld_moment_muB": 0.09, "guest_bader_charge_e": 0.07, "largest_move_of_a_sheet_atom_A": 0.11, "cell_moment_muB": {"r²SCAN+rVV10": 1.0, "HSE06+rVV10": 1.0, "rev-vdW-DF2": 1.0, "RPBE": 1.0}, "highest_filled_and_lowest_empty_level_from_the_upper_vacuum_eV": {"r²SCAN+rVV10": [-4.93, -4.58], "HSE06+rVV10": [-5.2, -4.42]}}, "landing_from_below": {"height_A": -2.72, "nearest_neighbours_A": {"S": [2.22, 2.23, 2.23], "W": [2.69]}, "guest_hirshfeld_moment_muB": 0.05, "guest_bader_charge_e": 0.56, "largest_move_of_a_sheet_atom_A": 0.1, "cell_moment_muB": {"r²SCAN+rVV10": 1.0, "HSE06+rVV10": 1.0, "rev-vdW-DF2": 1.0, "RPBE": 1.0}, "highest_filled_and_lowest_empty_level_from_the_upper_vacuum_eV": {"r²SCAN+rVV10": [-4.98, -4.62], "HSE06+rVV10": [-5.19, -4.46]}}, "top_of_the_path": {"height_A": -0.21, "nearest_neighbours_A": {"S": [2.19, 2.28], "W": [2.33, 2.4, 2.62, 2.87]}, "guest_hirshfeld_moment_muB": 0.12, "guest_bader_charge_e": 0.0, "sheet_bonds_opened": ["S–W from 2.37 to 4.17 Å"], "sheet_bonds_made": ["S–W from 3.99 to 2.70 Å"], "largest_move_of_a_sheet_atom_A": 1.38, "cell_moment_muB": {"r²SCAN+rVV10": 1.0, "HSE06+rVV10": 1.0, "rev-vdW-DF2": 1.0, "RPBE": 1.0}, "highest_filled_and_lowest_empty_level_from_the_upper_vacuum_eV": {"r²SCAN+rVV10": [-5.59, -5.23], "HSE06+rVV10": [-5.88, -5.09]}, "energy_of_bending_the_sheet_alone_eV": 5.08}, "path": {"about": "From above to below, in r²SCAN+rVV10, without the finer mesh. Energies count from the landing from above, and the images' include the smearing's entropy.", "steps": [{"minimum_eV": 0.0, "height_A": 1.81, "nearest_neighbours_A": {"W": [2.55, 2.58, 2.63]}}, {"hop": "climbed", "top_eV": 4.13, "images_height_A": [1.81, 1.58, 1.14, 0.44, -0.21, -0.9, -1.62, -2.45, -2.74], "images_eV": [0.0, 0.41, 3.33, 3.9, 4.13, 3.8, 3.52, 2.21, 1.23], "images_cell_moment_muB": [1.0, 1.0, 1.0, 1.0, 1.0, 1.0, 1.0, 1.0, 1.0]}, {"minimum_eV": 1.23, "height_A": -2.74, "nearest_neighbours_A": {"S": [2.21, 2.21, 2.23], "W": [2.71]}}, {"hop": "not climbed, as it looked far lower than the highest"}, {"minimum_eV": 1.18, "height_A": -2.72, "nearest_neighbours_A": {"S": [2.22, 2.23, 2.23], "W": [2.69]}}], "crosses_this_far_from_the_axis_A": 1.3, "higher_paths_tops_eV": [5.49]}, "structures": {"about": "Cartesian positions in Å, from r²SCAN+rVV10, of the guest and of 24 of the sheet's atoms about its way.", "cell": [[14.265, 8.236, 0.0], [-14.265, 8.236, 0.0], [0.0, 0.0, 17.0]], "empty": ["W 3.93 -3.19 -0.03", "W 2.26 -0.50 -0.12", "S 3.82 -1.36 1.51", "S 3.96 -1.36 -1.60", "S -3.84 1.38 1.53", "S -3.96 1.39 -1.59", "W -0.72 -0.42 -0.20", "S 0.77 -1.39 -1.75", "W -2.30 2.25 -0.09", "S -0.82 1.36 -1.75", "W 0.70 2.21 -0.12", "S 2.15 1.24 1.50", "S 2.37 1.37 -1.62", "S 0.73 3.99 1.51", "S 0.80 4.10 -1.60", "W -2.32 -3.15 -0.02", "S -0.73 -4.01 1.53", "S -0.77 -4.12 -1.59", "W 0.80 -3.12 -0.10", "S 2.33 -4.03 1.52", "S 2.36 -4.13 -1.60", "W -3.89 -0.43 -0.02", "S -2.17 -1.25 1.49", "S -2.35 -1.36 -1.65"], "landing_from_above": ["Cu 0.70 -1.20 1.70", "W 3.94 -3.18 -0.02", "W 2.35 -0.44 -0.13", "S 3.87 -1.35 1.52", "S 3.99 -1.37 -1.61", "S -3.85 1.37 1.53", "S -3.97 1.39 -1.60", "W -0.83 -0.41 -0.19", "S 0.78 -1.36 -1.68", "W -2.31 2.23 -0.10", "S -0.80 1.38 -1.76", "W 0.73 2.20 -0.13", "S 2.22 1.29 1.52", "S 2.39 1.41 -1.64", "S 0.74 3.98 1.51", "S 0.81 4.10 -1.60", "W -2.34 -3.16 -0.01", "S -0.76 -4.03 1.56", "S -0.79 -4.12 -1.58", "W 0.77 -3.15 -0.06", "S 2.34 -4.04 1.54", "S 2.36 -4.12 -1.58", "W -3.92 -0.44 -0.02", "S -2.24 -1.26 1.52", "S -2.39 -1.37 -1.66"], "landing_from_below": ["Cu 2.41 -0.45 -2.84", "W 3.92 -3.20 -0.04", "W 2.28 -0.44 -0.15", "S 3.81 -1.34 1.47", "S 4.02 -1.40 -1.63", "S -3.84 1.37 1.55", "S -3.96 1.39 -1.58", "W -0.77 -0.43 -0.19", "S 0.72 -1.40 -1.77", "W -2.31 2.23 -0.09", "S -0.82 1.36 -1.75", "W 0.73 2.21 -0.16", "S 2.18 1.26 1.49", "S 2.39 1.45 -1.68", "S 0.74 3.98 1.50", "S 0.79 4.13 -1.61", "W -2.33 -3.16 -0.02", "S -0.73 -4.01 1.54", "S -0.79 -4.14 -1.59", "W 0.77 -3.13 -0.11", "S 2.31 -4.03 1.52", "S 2.36 -4.14 -1.60", "W -3.90 -0.44 -0.01", "S -2.18 -1.26 1.51", "S -2.38 -1.36 -1.65"], "top_of_the_path": ["Cu -0.17 -1.31 -0.21", "W 4.01 -3.27 -0.09", "W 2.35 -0.63 -0.22", "S 3.84 -1.44 1.46", "S 4.06 -1.41 -1.66", "S -3.73 1.42 1.59", "S -4.06 1.36 -1.61", "W -1.40 0.51 0.57", "S 1.09 -1.69 -1.95", "W -2.52 2.58 -0.22", "S -0.95 1.47 -1.58", "W 0.67 2.26 -0.09", "S 2.16 1.16 1.45", "S 2.31 1.32 -1.62", "S 0.69 4.02 1.51", "S 0.78 4.12 -1.61", "W -2.31 -3.21 0.06", "S -0.61 -4.05 1.47", "S -0.80 -4.17 -1.63", "W 1.02 -3.39 -0.26", "S 2.44 -4.14 1.48", "S 2.57 -4.35 -1.72", "W -4.01 -0.46 0.09", "S -2.39 -1.38 1.74", "S -2.19 -1.18 -1.27"]}, "run_times": ["relaxation with r²SCAN+rVV10 in our DFT code (3 atoms): 5 s on 8 vCPUs (AMD EPYC).", "starting structures, relaxed by the learned potential PET-MAD-S 1.6 (79 atoms): 59 s on 4 vCPUs (AMD EPYC).", "r²SCAN+rVV10 relaxations in our DFT code, with searches for lower electronic states, 27 runs (79 to 80 atoms): 67 to 295 s each on 16 vCPUs (AMD EPYC).", "a search for resting places and paths, by the learned potential PET-MAD-S 1.6 (80 atoms): 690 s on 8 vCPUs (Intel Xeon).", "r²SCAN+rVV10 climbing elastic band in our DFT code, with a search for lower electronic states at its top, 2 runs (80 atoms): 904 to 1,703 s each on 16 vCPUs (AMD EPYC).", "single points in our DFT code, with searches for lower electronic states, by r²SCAN+rVV10, rev-vdW-DF2, RPBE, 5 runs (1 to 80 atoms): 31 to 756 s each on 16 vCPUs (AMD EPYC, Intel Xeon).", "HSE06+rVV10 single point in our DFT code, started from r²SCAN+rVV10's, with searches for lower electronic states, 5 runs (1 to 80 atoms): 22 to 53 s each on one H200.", "single points in our DFT code, with searches for lower electronic states, by r²SCAN+rVV10 (79 atoms): 373 s on 16 vCPUs (AMD EPYC).", "r²SCAN+rVV10 relaxation of the solid metal in our DFT code (1 atoms): 8 s on 8 vCPUs (AMD EPYC)."]}